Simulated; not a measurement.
{"property": "core-level binding energies and their shifts (XPS)", "surface": "amorphous SiO₂ with 4.1 Si–CH₃ per nm²", "species": "OH (hydroxyl radical), adsorbed whole. Its O is bonded to 1 Si of the surface. Within the slab 1 Si–O bond opened.", "structure_from": "r²SCAN+rVV10 in our DFT code relaxed it, after a search with a learned potential. It's the lowest structure found in which the adsorbate stays whole, but the search also met a lower product of a reaction. In that functional it lies at -1.42 eV from the clean slab and the free adsorbate.", "series": ["Core levels after adsorption of OHx on amorphous SiO₂ with 4.1 Si–CH₃ per nm², changing the number of H", "Core levels after adsorption of the radicals CH3, NH2, OH and F on amorphous SiO₂ with 4.1 Si–CH₃ per nm², changing the element", "Core levels after adsorption of OH on the metals, nitrides and oxides that meet in selective deposition, changing the surface", "Core levels after adsorption of OH on amorphous SiO₂, changing how the surface is ended"], "slab": "The slab was cut from a glass that the learned potential PET-MAD-S 1.6 quenched from the melt, and that r²SCAN+rVV10 relaxed to zero stress. Its lower part is held, and the cut bonds there are capped with H or OH. That potential chose which silanols to condense, and annealed the top, and r²SCAN+rVV10 then chose among several forms. CH₃ took the place of every silanol's OH, and one Si bears two. Here its cell has 55 O, 29 Si, 25 H and 6 C in all, on 1.45 nm², which makes 0.69 of the added species per nm². This is one patch of 1.5 nm² of one glass, whose sites differ from each other and from other patches'. It has strained small rings, and hollows about 5 Å deep. Its CH₃ are crowded, so taking one off can also release strain.", "definition": "A binding energy is the energy that takes one electron out of that atom's core shell, with the other electrons relaxed and the nuclei held, as in the main line of an X-ray photoelectron spectrum (XPS). It counts from the clean face's vacuum level, with the substrate's own lines held where they are on the clean face, as spectra are aligned in practice. A measured spectrum counts from the sample's Fermi level, and so lies several eV lower, so it's the distances between the lines here, the substrate's included, that compare with one. A shift is this line less the other, so that a positive one is a higher binding energy. Its initial-state part is the change in the depth of the shell's Kohn–Sham level without a hole, and its final-state part is the rest, which is negative where the hole is better screened. Satellites, multiplets and vibrations are left out.", "method": "Plane-wave PAW DFT in VASP 6.6.1, in r²SCAN, HSE06 and PBEsol, all on that one structure, with a cutoff of 450 eV, real-space projectors, Gaussian smearing of 0.05 eV, the Γ point, and the Coulomb kernel cut off across the vacuum. The PAW files are O, Si_GW, H and C. Each energy is the difference of two self-consistent total energies, with and without the hole (ΔSCF). The hole is spherical and has no spin, and the rest of the core is frozen. The runs are spin-polarised, with the total moment held at 1 μB. The electron leaves the slab. Our own classical correction turns the thin slab, with a hole in every cell, into a thick solid with one hole. It treats the hole as a charge in a layered dielectric (after Komsa and Pasquarello, Phys. Rev. Lett. 110, 095505, 2013), whose permittivity is the slab's own answer to a field in r²SCAN. With a hole the bands' fillings are held, with few or no empty bands, so VASP's warnings of too few bands and of their order are expected. The energy is minimised until a step gains under 3 meV, or for at most 21 steps (twice, if those still gain over 30), in PBEsol from the ground state's orbitals, and then in each other functional from the last one's. That aims at the state which grows out of the ground state, though where the hole pulls an empty level down, electrons can drift into it. Charges are Bader's, from critic2, and count the hole's own. They're only a rough guide to a shift, since a hole makes its atom's basin swell, and the border between two atoms of one element moves easily. So a species' gain of Bader electrons overstates what the hole draws from the slab, most of all where its atom is bonded to the surface. A bond here is a distance within about 0.4 Å of the sum of two covalent radii.", "scale": "The calculation gives only differences, so each functional is made to match one measured line of each element, which no shift depends on: O 1s at 539.9 eV in H2O gas (as given by Ozaki et al., 2016); Si 2p3/2 at 107.1 eV in SiH4 gas (our estimate from the 107.3 eV that Ozaki et al., 2016 give for Si 2p, which we take for the doublet's centre).", "known_errors": "Our lab check was on OH, water and small molecules on oxides, half of them on TiO₂. r²SCAN missed 14 measured shifts between two lines of one element in one sample by 0.30 eV on average, or 11% of their mean size (HSE06 by 0.31 eV and PBEsol by 0.29 eV), and by 1.1 at most, and had the right sign in 14 of the 14 of 0.2 eV or more. It missed 4 distances between lines of unlike elements by 0.34 eV on average, or 0.16% (HSE06 by 0.26 eV and PBEsol by 0.53 eV), and by 0.5 at most. That met our own marks. It had no case like this one, with such a species on this sort of substrate, so these values' errors may be larger. On the molecules by which we chose the PAW files, r²SCAN's shifts differed on average from those of all-electron PySCF, whose whole core relaxes, by 0.03 eV for O (2%; 8 molecules; 0.05 eV in the final-state part alone) and 0.18 eV for Si (7%; 6 molecules; 0.11 eV in the final-state part alone). In tests on a few insulators and semiconductors, a line moved by 0.03 eV on average and 0.16 at most with the holes twice as far apart, at the same coverage (21 holes, in PBEsol); by 0.03 eV on average and 0.10 at most with a thicker slab (9 holes, in PBEsol); by 0.01 eV on average and 0.08 at most with a finer k-mesh (15 holes, in PBEsol); by 0.03 eV on average and 0.13 at most with a cutoff of 600 eV and exact projectors (9 holes, in r²SCAN). Between our thin slabs of one compound, the distance of the substrate's own lines from each other varies by up to about 0.4 eV (0.7 in SrTiO₃). No shift of a surface species from a free molecule was checked against measurements, and such a one also has the error of the face's vacuum level. The lines are for this coverage, and include the field of the species in the other cells. In three PBEsol tests outside metals, a quarter of the coverage moved a line by 0.14 to 0.37 eV, or 14 to 27% of the species' change to the vacuum level. A line also depends on its structure: bonds 0.02 Å shorter moved one molecule's Hf 4f by 0.22 eV.", "substrate": {"about": "Its own lines are of a hole on one atom near the clean slab's middle, which is only 5 Å under its outermost atoms, moved by their initial-state shifts to the mean of that element's atoms there.", "binding_energy_eV": {"Si 2p3/2": {"r²SCAN": 108.09, "HSE06": 108.1, "PBEsol": 107.83}, "O 1s": {"r²SCAN": 537.34, "HSE06": 537.28, "PBEsol": 537.31}}, "standard_deviation_of_those_atoms'_levels_in_r²SCAN_eV": {"Si": 0.22, "O": 0.18}, "electronic_permittivity_in_the_slab's_middle_in_r²SCAN": 2.3, "change_of_the_vacuum_level_from_the_clean_face's_in_r²SCAN_eV": 0.17}, "lines": [{"line": "O 1s", "atom": "O1", "which_is": "O in OH, bonded to H, and to Si of the surface", "atoms_like_it_with_itself": 1, "bond_lengths_ang": {"H": [0.96], "surface Si": [1.63]}, "height_over_the_clean_face's_outermost_heavy_atom_ang": 0.3, "binding_energy_eV": {"r²SCAN": 537.39, "HSE06": 537.37, "PBEsol": 537.36}, "shifts": [{"from": "the substrate's own line", "eV": {"r²SCAN": 0.06, "HSE06": 0.09, "PBEsol": 0.05}, "initial-state_part_in_r²SCAN_eV": -0.51, "final-state_part_in_r²SCAN_eV": 0.57}, {"from": "free H2O's O bonded to 2 H", "eV": {"r²SCAN": -2.51, "HSE06": -2.53, "PBEsol": -2.55}, "initial-state_part_in_r²SCAN_eV": -0.43, "final-state_part_in_r²SCAN_eV": -2.08}], "in_r²SCAN": {"bader_charge_without_and_with_the_hole_e": [-1.46, -0.84], "species'_gain_of_bader_electrons_with_the_hole": 0.21, "correction_for_the_hole's_images_already_included_eV": 2.36}}, {"line": "Si 2p3/2", "atom": "Si2", "which_is": "surface Si bonded to 2 O and C, and to O of the species", "atoms_like_it_with_itself": 1, "bond_lengths_ang": {"O": [1.64, 1.64], "C": [1.84], "species O": [1.63]}, "height_over_the_clean_face's_outermost_heavy_atom_ang": -0.1, "binding_energy_eV": {"r²SCAN": 107.18, "HSE06": 107.21, "PBEsol": 107.02}, "shifts": [{"from": "the substrate's own line", "eV": {"r²SCAN": -0.91, "HSE06": -0.9, "PBEsol": -0.82}, "initial-state_part_in_r²SCAN_eV": -1.02, "final-state_part_in_r²SCAN_eV": 0.11}], "in_r²SCAN": {"bader_charge_without_and_with_the_hole_e": [3.11, 2.98], "correction_for_the_hole's_images_already_included_eV": 2.35}}, {"line": "O 1s", "atom": "O3", "which_is": "surface O bonded to Si", "atoms_like_it_with_itself": 1, "bond_lengths_ang": {"Si": [1.65]}, "height_over_the_clean_face's_outermost_heavy_atom_ang": -4.1, "doubt": "Its energy was slow to settle, probably as electrons drifted into a level that the hole pulls down. So every functional's value may include some or all of that transfer, and a measured line may be split, or lie higher. The atom has a moment, so its measured line is split by the hole's spin, and this is only about the mean of those parts.", "binding_energy_eV": {"r²SCAN": null, "HSE06": null, "PBEsol": null}, "why_null": {"PBEsol": "Its electrons didn't reach self-consistency."}}], "agreement_of_the_functionals": {"shifts_whose_sign_they_agree_on": 2, "shifts_whose_sign_they_disagree_on": 0, "other_shifts_within_0.1_eV_of_zero_in_one_or_more": 1, "their_mean_span": "0.06 eV, or 5% of the shifts' mean size"}, "clean_face's_top_atoms'_binding_energies_in_r²SCAN_eV": ["Si bonded to 3 O and C, 1.6 Å deep: 107.43", "O bonded to 2 Si, 1.6 Å deep: 537.11", "Si bonded to 2 O and 2 C, 1.8 Å deep: 106.66", "Si bonded to 4 O, 2.1 Å deep: 108.08"], "structure": {"about": "In Å, with z along the outward normal. The atoms with lines are numbered, and the rest of the species and the slab's nearest atoms follow.", "cell_ang": [[12.048, 0.0, 0.0], [-0.184, 12.041, 0.0], [0.0, 0.0, 23.0]], "atoms": ["O1 0.00 0.00 0.00", "Si2 0.76 -1.36 -0.49", "O3 1.61 -3.53 -4.41", "H -0.59 0.41 -0.64", "O -0.03 -1.97 -1.79", "O 2.30 -0.98 -0.91", "Si 3.23 -3.28 -4.16", "C 0.86 -2.52 0.93", "H -1.56 1.19 -2.13", "H -2.57 0.90 -0.67", "C -2.53 0.86 -1.76", "H 1.30 -2.01 1.79", "H 1.49 -3.38 0.70", "H -0.12 -2.89 1.24", "H 0.99 -4.66 -2.22", "H -2.67 -0.18 -2.08", "O 3.89 -4.78 -4.21", "O 3.36 -2.42 -2.80", "O 3.91 -2.36 -5.29", "O 1.96 -6.14 -5.29", "O 0.52 1.97 -2.91", "Si 3.11 -0.88 -2.28", "H 1.07 2.84 -0.02", "Si -1.00 -3.27 -2.10", "O -0.63 -1.35 -5.10", "O -1.51 -3.30 -3.66", "Si 3.58 -6.10 -5.15", "C 0.01 -4.78 -1.77"]}, "run_times": ["the ground state of a slab in VASP, in PBEsol and then r²SCAN and then HSE06, with its answer to a field (115 atoms): 1,407 s on 16 vCPUs (Intel Xeon).", "a core hole of a slab in VASP, in PBEsol and then r²SCAN and then HSE06, 3 runs (115 atoms): 613 to 1,193 s each on 16 vCPUs (AMD EPYC, Intel Xeon).", "a core hole of a slab in VASP, in r²SCAN and then HSE06 (115 atoms): 2,307 s on 16 vCPUs (Intel Xeon)."]}